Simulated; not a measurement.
{"formula": "GdScO3", "space_group": "Pnma", "property": "Raman spectrum", "method": {"name": "harmonic modes at Γ, from force constants by displacements in r²SCAN, and Raman tensors by perturbation theory in PBEsol, with Placzek's formula for a powder's areas at 532 nm and 300 K, off resonance", "program": "The DFT code, with our own scripts for the modes, their symmetries and their areas", "known_error": "In our tests on 11 magnets with a gap, ten of them with a U, half of 62 measured Raman lines were met within 1.2%, and nine in ten within 3.8%."}, "notes": ["Strongest means of largest area. Widths aren't calculated, and a narrow line may stand taller.", "At third order the DFT code takes a magnet only in a GGA without a U, whose gap is usually far too narrow, and the response may then be several times too large. So the lines' areas, the permittivity and any longitudinal frequency are unsettled, and nothing that rests on them counts as a value.", "Scattering by magnons is left out.", "The remaining notes are on the crystal's structure and ground state.", "The gap in r²SCAN is typically 20 to 30% too narrow, by our tests.", "r²SCAN can choose the wrong magnetic order, or give one to a crystal that really has none."], "caution": "Some of these results are doubtful; see the notes after them.", "structure": {"cell": {"a": 5.75, "b": 7.944, "c": 5.479}, "sites": [["Gd", "4c", 0.0609, 0.25, 0.4819], ["Sc", "4a", 0, 0, 0], ["O", "4c", 0.4498, 0.25, 0.6221], ["O", "8d", 0.1953, 0.5638, 0.6929]], "relaxed_in": "r²SCAN", "starting_structure": "a measured one from the Crystallography Open Database"}, "values": {"lines_allowed_by_symmetry": 24, "strongest_line_cm-1": null, "strongest_line_percent_of_area": null, "strongest_line_efficiency_1e-9_per_cm_per_sr": null, "total_efficiency_1e-9_per_cm_per_sr": null, "lines": [{"frequency_cm-1": 106, "symmetry": "B3g", "area_percent_of_strongest": null, "kinetic_energy_and_motion": "Gd 90%"}, {"frequency_cm-1": 110, "symmetry": "Ag", "area_percent_of_strongest": null, "kinetic_energy_and_motion": "Gd 98%"}, {"frequency_cm-1": 113, "symmetry": "B2g", "area_percent_of_strongest": null, "kinetic_energy_and_motion": "Gd 98%"}, {"frequency_cm-1": 122, "symmetry": "B1g", "area_percent_of_strongest": null, "kinetic_energy_and_motion": "Gd 77%, O 23%"}, {"frequency_cm-1": 126, "symmetry": "Ag", "area_percent_of_strongest": null, "kinetic_energy_and_motion": "Gd 80%, O 20%"}, {"frequency_cm-1": 155, "symmetry": "B2g", "area_percent_of_strongest": null, "kinetic_energy_and_motion": "Gd 98%"}, {"frequency_cm-1": 214, "symmetry": "B1g", "area_percent_of_strongest": null, "kinetic_energy_and_motion": "O 84%, Gd 16%"}, {"frequency_cm-1": 240, "symmetry": "Ag", "area_percent_of_strongest": null, "kinetic_energy_and_motion": "O 80%, Gd 20%"}, {"frequency_cm-1": 291, "symmetry": "B3g", "area_percent_of_strongest": null, "kinetic_energy_and_motion": "O 90%"}, {"frequency_cm-1": 293, "symmetry": "B2g", "area_percent_of_strongest": null, "kinetic_energy_and_motion": "O 98%"}, {"frequency_cm-1": 316, "symmetry": "Ag", "area_percent_of_strongest": null, "kinetic_energy_and_motion": "O 99%"}, {"frequency_cm-1": 344, "symmetry": "B2g", "area_percent_of_strongest": null, "kinetic_energy_and_motion": "O 99%"}, {"frequency_cm-1": 367, "symmetry": "B1g", "area_percent_of_strongest": null, "kinetic_energy_and_motion": "O 95%"}, {"frequency_cm-1": 412, "symmetry": "Ag", "area_percent_of_strongest": null, "kinetic_energy_and_motion": "O 99%"}, {"frequency_cm-1": 439, "symmetry": "B3g", "area_percent_of_strongest": null, "kinetic_energy_and_motion": "O 100%"}, {"frequency_cm-1": 445, "symmetry": "Ag", "area_percent_of_strongest": null, "kinetic_energy_and_motion": "O 100%"}, {"frequency_cm-1": 452, "symmetry": "B2g", "area_percent_of_strongest": null, "kinetic_energy_and_motion": "O 99%"}, {"frequency_cm-1": 468, "symmetry": "B3g", "area_percent_of_strongest": null, "kinetic_energy_and_motion": "O 100%; stretches Sc–O"}, {"frequency_cm-1": 483, "symmetry": "B1g", "area_percent_of_strongest": null, "kinetic_energy_and_motion": "O 100%; stretches Sc–O"}, {"frequency_cm-1": 495, "symmetry": "Ag", "area_percent_of_strongest": null, "kinetic_energy_and_motion": "O 100%; stretches Sc–O"}, {"frequency_cm-1": 530, "symmetry": "B2g", "area_percent_of_strongest": null, "kinetic_energy_and_motion": "O 100%"}, {"frequency_cm-1": 605, "symmetry": "B1g", "area_percent_of_strongest": null, "kinetic_energy_and_motion": "O 97%; stretches Sc–O"}, {"frequency_cm-1": 655, "symmetry": "B2g", "area_percent_of_strongest": null, "kinetic_energy_and_motion": "O 100%; stretches Sc–O"}, {"frequency_cm-1": 663, "symmetry": "B3g", "area_percent_of_strongest": null, "kinetic_energy_and_motion": "O 100%; stretches Sc–O"}], "optical_modes_by_where_symmetry_allows_them": {"Raman": "7Ag + 5B1g + 7B2g + 5B3g", "infrared": "9B1u + 7B2u + 9B3u", "neither Raman nor infrared": "8Au"}, "mean_electronic_permittivity_in_PBEsol": null}, "measured": ["The measured highest Raman-active phonon that isn't an LO mode is 669 cm⁻¹, at room temperature, by Raman scattering, on a single crystal (Chaix-Pluchery and Kreisel, arXiv:0904.3896, 2009).", "A measured frequency includes anharmonicity, which a harmonic one leaves out, and a mode that the measurement doesn't see can lie higher."], "ground_state": {"method": "r²SCAN", "program": "dft", "energy_above_hull_meV_per_atom": 0, "magnetic_order": "antiferromagnetic"}, "notes_on_the_results": {"notes": ["By the unsettled areas, the line of largest area, at 445 cm⁻¹ and of symmetry Ag, has an efficiency of 83.7 × 10⁻⁹ per cm and steradian, and 14% of the area of all the lines. Together, they have 603 in the same unit.", "A separate calculation of its harmonic spectrum, by frozen waves, found no imaginary mode at its own wavevectors.", "The remaining notes are on the crystal's structure and ground state.", "Learned potentials relaxed some other structures of this formula and put them higher, and DFT didn't calculate them, so one may still be lower."]}, "run_times": {"this_property": ["r²SCAN finite-difference Γ-point phonons with their ground state (20 atoms, 36 k-points, spin-polarised): 9.8 min on 16 vCPUs (AMD EPYC).", "PBEsol single point, 2 runs (20 atoms, spin-polarised): 17 s (36 k-points) and 51 s (150 k-points) on 4 vCPUs (AMD EPYC).", "PBEsol DFPT Raman tensors and χ⁽²⁾ with their ground state (20 atoms, 18 k-points, 144-point k-mesh for the field's response in a reduced basis, spin-polarised): 15 min on 16 vCPUs (AMD EPYC).", "PBEsol single point with band energies, 2 runs (20 atoms, 150 k-points, spin-polarised): 16 s (bands at 4 k-points) and 28 s (bands at 70 k-points) on 16 vCPUs (AMD EPYC).", "Together these used 6.9 vCPU-hours."]}}